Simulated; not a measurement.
{"formula": "InN", "space_group": "P6_3mc", "property": "sound speeds, the Debye temperature, and rough estimates of the thermal conductivity", "method": {"name": "Christoffel's equation for sound, starting from the crystal as relaxed in r²SCAN+D4", "program": "dft", "run_in": "r²SCAN+D4", "by_quantity": ["Debye temperature, longitudinal speed of sound, transverse speed of sound: r²SCAN+D4, from the elastic constants"], "in_general": "The elastic constants, from strained cells in the ground state's own method, give the speeds and the Debye temperature. Cahill's model gives the conductivity of a glass, and Slack's formula a rough one for the crystal, with no scattering calculated and the anharmonicity guessed from Poisson's ratio. In our test on 51 measured crystals, with r²SCAN's elastic constants, Slack's was typically off by a factor of 2.6, either way. The ground state's own program gives the stresses. Our own scripts fit the elastic constants to them, and apply the published formulas."}, "structure": {"cell": {"a": 3.538, "c": 5.705}, "sites": [["In", "2b", "1/3", "2/3", 0], ["N", "2b", "1/3", "2/3", 0.3795]], "relaxed_in": "r²SCAN+D4", "starting_structure": "a measured one from the Crystallography Open Database"}, "values": {"longitudinal_sound_speed_of_a_polycrystal_in_km/s": 5.62, "shear_sound_speed_of_a_polycrystal_in_km/s": 2.86, "Debye_mean_of_the_sound_speeds_in_km/s": 3.2, "highest_sound_speed_in_any_direction_in_km/s": 5.76, "lowest_sound_speed_in_any_direction_in_km/s": 2.71, "acoustic_impedance_of_a_polycrystal_in_MRayl": 38.8, "Debye_temperature_from_the_elastic_constants_in_K": 383, "least_lattice_thermal_conductivity_at_300_K_by_Cahill's_model_in_W/(m_K)": 0.9, "lattice_thermal_conductivity_at_300_K_by_Slack's_formula_in_W/(m_K)": null}, "notes_on_the_results": {"notes": ["Sound, from the elastic constants by the DFT code's r²SCAN+D4: in a polycrystal 5.62 km/s lengthwise and 2.86 in shear, from a bulk modulus of 143 GPa, a shear modulus of 56.6 GPa and a density of 6.92 g/cm³. Its acoustic impedance is 38.8 MRayl.", "The three waves' speeds in km/s are 5.72, 2.86 and 2.71 along a; 5.76, 2.71 and 2.71 along c. Over all directions they range from 2.71 to 5.76.", "Debye temperature: 383 K, from a mean speed of 3.20 km/s, which is over the single crystal's directions and weights the slowest waves most.", "Cahill's model gives 0.90 W/(m K) at 300 K for the conductivity that its lattice would have as a glass, which is roughly the least that it could have.", "In r²SCAN+D4 it is a metal, whose electrons carry and scatter heat, so Slack's estimate is left out.", "A scan of these strained cells with the program dftd4 found no sharp step in D4."]}, "run_times": {"this_calculation": ["r²SCAN+D4 relaxation in a fixed cell for the elastic constants, 5 runs (4 atoms, 5,733 k-points): from 6 s (1 step) to 76 s (5 steps) on 16 vCPUs, summing to 2.8 min.", "dftd4, D4 dispersion coefficients under strain (4 atoms): 1 s on 4 vCPUs (AMD EPYC).", "Together these used 45 vCPU-minutes."]}}